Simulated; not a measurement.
{"property": "binding energies and charge levels of a defect pair", "host": "rutile SnO₂", "formula": "SnO2", "space_group": "P4_2/mnm", "defect": "In on a site of Sn next to Nb on a site of Sn", "symbol": "In_Sn–Nb_Sn", "method": "The defects' values and the gaps are calculated by DFT, and not measured. The main ones are the hybrid HSE06's, with PBE0's and r²SCAN's beside them where those were obtained. The program is the DFT code, a plane-wave PAW code, at 420 eV, with one mean-value k-point in each supercell. In every functional the cell is held at r²SCAN's lattice, and the host's sites and the distances between them are r²SCAN's. At each charge r²SCAN relaxed many starts in the small cell (sites, bonds made or broken, spins and random moves), and the best of those in the main cell. HSE06 then relaxed the best few at the charges that might be stable, with further starts where a carrier might settle on one atom. PBE0, whose gap is wider, relaxed HSE06's lowest states again. Charged cells have Kumagai and Oba's correction (Phys. Rev. B 89, 195205), by our own code, with the static permittivity. Band edges are the perfect crystal's in the same functional, a hybrid's from a coarse mesh plus r²SCAN's change to a fine one, and they aren't shifted to the measured gap. As a check of the size, r²SCAN's lowest structures were relaxed again in the large cell. There is no spin–orbit coupling, dispersion term or vibrational energy. Each run's spin is collinear and fixed. Open shells with no net spin were tried only on dangling bonds in a covalent crystal, or where some moments had turned over by themselves. Holes on separate anions were mostly tried only with parallel spins, so their net spin is undecided.", "known_error": "Against 60 measured levels of pairs, most of them in Si and none a deep one in an oxide, this method's HSE06 missed by 0.09 eV on average and by at most 0.42, so close levels or spins may be in the wrong order, and 14 of the 60 came out metastable or at or beyond a band's edge. Against 18 measured binding energies HSE06 missed by 0.21 eV on average and by at most 0.74, nearly always binding too strongly. Other functionals' values weren't checked against measurements. Levels in wide-gap oxides and nitrides are probably less sure, since they move with the share of exact exchange. The large cell moved about 95% of r²SCAN's levels and bindings by 0.09 eV or less, though it tends to move a layered host's further. Searching 61 defects again, with three times the random moves, found a lower state in HSE06 for 5 of them, by 0.2 to 0.5 eV, and at 7 of 183 stable charges.", "definitions": "The two parts are nearest neighbours of their kinds of site, and an interstitial lies beside its partner or on an atom beside it. A binding energy is the separate parts' energy less the pair's, so it's positive where they attract. At a fixed charge the parts share it in the cheapest way that their counted states allow, which may leave a hole (h⁺) or an electron (e⁻) to the crystal. At a given Fermi level each has its own stable charge, and electrons come and go at that level. A neutral defect is the lowest of its neutral state and its charged ones with their carriers given to the crystal, at the band's edge or self-trapped. Each charge has the lowest sites, shape and spin that were found for it, so a level may join states on unlike sites. Levels are thermodynamic. Stable charges, structures and unlabelled values are HSE06's. A level at or just beyond an edge is of a localised state, and may lie inside the real gap, above all where HSE06's is too narrow. Another functional's values are for the same charges, from its own valence band, and may lie outside its own gap. They're left out where no such state was obtained in it, or its lowest isn't counted. A state isn't counted if a carrier has over 30% of its weight spread on the far half of the atoms, so shallow, hydrogen-like levels are missing, and such a donor or acceptor shows as charged across the gap. Nor is one in which the host breaks down at an extreme charge, by joining its anions with more holes than the parts bring or by further atoms leaving their sites, though most that have a milder charge's shape do count, as do most pairs with v_O at +2. Such states weren't searched in full. A state's energy is its cell's less the perfect cell's, with its electrons exchanged at the valence band's top and no reservoir for its atoms. Its nearest atoms are in Å from its middle. An atom's moment is the spin in its share of the cell, which can be a neighbour's dangling bond's. A small v is a vacancy.", "notes_with_values_in_HSE06_unless_they_name_another_method": [], "band_gap_eV": {"HSE06": 2.84, "PBE0": 3.55, "r2SCAN": 1.77}, "binding_energies": {"at_fixed_charge": [{"reaction": "In_Sn(0) + Nb_Sn(+1) → In_Sn–Nb_Sn(+1)", "binding_eV": {"HSE06": 0.39, "PBE0": 0.39}}, {"reaction": "In_Sn(-1) + Nb_Sn(+1) → In_Sn–Nb_Sn(0)", "binding_eV": {"HSE06": 0.7, "PBE0": 0.7, "r2SCAN": 0.69, "r2SCAN_in_the_large_cell": 0.68}}], "by_fermi_level_in_HSE06": [{"fermi_level": "the valence band's top", "reaction": "In_Sn(+1) + Nb_Sn(+1) + e⁻ → In_Sn–Nb_Sn(+1)", "binding_eV": {"HSE06": 0.13}}, {"fermi_level": "mid-gap", "reaction": "In_Sn(-1) + Nb_Sn(+1) → In_Sn–Nb_Sn(0)", "binding_eV": {"HSE06": 0.7}}, {"fermi_level": "the conduction band's bottom", "reaction": "In_Sn(-1) + Nb_Sn(+1) → In_Sn–Nb_Sn(0)", "binding_eV": {"HSE06": 0.7}}], "between_neutral_defects_in_HSE06": {"binding_eV": {"HSE06": 3.01}, "with_their_carriers_in_the_crystal": ["Nb_Sn(+1)"]}, "further_apart_in_r2SCAN": {"charge": 0, "about": "Some pairings beyond nearest neighbours, on the nearest pair's kinds of site, each relaxed once at its spin, with no search. A negative energy means that it's bound more strongly.", "pairings": [{"sites_apart_Å": 4.76, "energy_above_the_nearest_pair_eV": {"r2SCAN": 0.4}}, {"sites_apart_Å": 4.76, "energy_above_the_nearest_pair_eV": {"r2SCAN": 0.41}}]}}, "stable_charges_in_HSE06": [1, 0], "charge_transition_levels": [{"transition": "(+1/0)", "above_valence_band_eV": {"HSE06": 0.23, "PBE0": 0.62}, "below_conduction_band_in_HSE06_eV": 2.61}], "parts_alone": {"In_Sn": {"stable_charges_in_HSE06": [1, 0, -1], "charge_transition_levels": [{"transition": "(+1/0)", "above_valence_band_eV": {"HSE06": 0.27, "PBE0": 0.66}, "below_conduction_band_in_HSE06_eV": 2.57}, {"transition": "(0/-1)", "above_valence_band_eV": {"HSE06": 0.53, "PBE0": 0.92}, "below_conduction_band_in_HSE06_eV": 2.31}]}, "Nb_Sn": {"stable_charges_in_HSE06": [1], "charge_transition_levels": []}}, "states": [{"method": "HSE06", "charge": 2, "stable_for_fermi_levels_eV": null, "net_spin_μB": 2, "structure": "One In lies on a 6-fold site of Sn, with 6 O at 2.10 to 2.28 Å. One Nb lies on a 6-fold site of Sn, with 6 O at 1.88 to 2.24 Å. Those two atoms are 3.14 Å apart. Its largest moments, in μB, are 0.90 on O and 0.88 on O.", "energy_eV": {"HSE06": 1897.536}, "of_which_Kumagai_Oba_correction_eV": 0.564}, {"method": "HSE06", "charge": 1, "stable_for_fermi_levels_eV": [0.0, 0.23], "net_spin_μB": 1, "structure": "One In lies on a 6-fold site of Sn, with 6 O at 2.09 to 2.28 Å. One Nb lies on a 6-fold site of Sn, with 6 O at 1.90 to 2.05 Å. Those two atoms are 3.13 Å apart. Its largest moments, in μB, are 0.90 on O.", "energy_eV": {"HSE06": 1897.316}, "of_which_Kumagai_Oba_correction_eV": 0.145, "nearest_atoms": ["In -0.06 0.06 -1.56", "Nb 0.06 -0.06 1.56", "O 0.98 -0.97 0.17", "O -0.92 0.91 0.22", "O -1.37 -1.49 1.60", "O 1.47 1.38 1.60", "O 0.96 -0.95 3.14", "O -0.86 0.86 3.14", "O 1.53 1.42 -1.59", "O -1.40 -1.54 -1.60", "O -0.91 0.90 -3.29", "O 1.01 -1.00 -3.28"], "next_state_found": {"method": "HSE06", "higher_by_eV": {"HSE06": 0.18}, "net_spin_μB": 1, "structure": "One In lies on a 6-fold site of Sn, with 6 O at 2.03 to 2.23 Å. One Nb lies on a 6-fold site of Sn, with 6 O at 1.92 to 2.05 Å. Those two atoms are 3.18 Å apart. Its largest moments, in μB, are 0.89 on O."}}, {"method": "HSE06", "charge": 0, "stable_for_fermi_levels_eV": [0.23, 2.84], "net_spin_μB": 0, "structure": "One In lies on a 6-fold site of Sn, with 6 O at 2.10 to 2.25 Å. One Nb lies on a 6-fold site of Sn, with 6 O at 1.90 to 2.05 Å. Those two atoms are 3.18 Å apart.", "energy_eV": {"HSE06": 1897.543}, "of_which_Kumagai_Oba_correction_eV": 0, "nearest_atoms": ["In 0.00 0.00 -1.59", "Nb 0.00 0.00 1.59", "O -0.94 0.94 0.23", "O 0.94 -0.94 0.23", "O 1.43 1.43 1.65", "O -1.43 -1.43 1.65", "O -0.91 0.90 3.19", "O 0.91 -0.90 3.19", "O 1.49 1.49 -1.53", "O -1.49 -1.49 -1.53", "O 0.95 -0.95 -3.24", "O -0.95 0.95 -3.24"], "next_state_found": {"method": "HSE06", "higher_by_eV": {"HSE06": 0.26}, "net_spin_μB": 0, "structure": "One In lies on a 6-fold site of Sn, with 6 O at 2.10 to 2.22 Å. One Nb lies on a 6-fold site of Sn, with 6 O at 1.90 to 2.05 Å. Those two atoms are 3.72 Å apart."}}], "search": {"charges_tried": [-2, -1, 0, 1, 2, 3], "r2SCAN_relaxations_in_the_small_cell": 287, "r2SCAN_relaxations_in_the_main_cell": 13, "HSE06_relaxations": 10}, "host_crystal": {"lattice": "relaxed in r²SCAN", "primitive_cell_Å": ["0.0000 0.0000 3.2003", "4.7600 0.0000 0.0000", "0.0000 4.7600 0.0000"], "atoms_Å": ["Sn 0.0000 0.0000 0.0000", "Sn 2.3800 2.3800 1.6002", "O 1.4560 1.4560 0.0000", "O 3.3040 3.3040 0.0000", "O 0.9240 3.8361 1.6002", "O 3.8361 0.9240 1.6002"], "static_permittivity_in_r2SCAN_xx_yy_zz": [11.9, 11.9, 9.6], "supercells": {"small": {"atoms": 72, "nearest_image_Å": 9.6}, "main": {"atoms": 120, "nearest_image_Å": 12.4, "matrix": [[-2, 2, -1], [2, -1, -2], [-2, -2, 1]], "k_point": [0.188, -0.23, 0.25]}, "large": {"atoms": 288, "nearest_image_Å": 16.5}}}, "run_times": ["search of many r²SCAN relaxations, four at a time, in the small cell, 9 runs (72 atoms): 310 to 1,529 s each on 16 vCPUs (AMD EPYC).", "r²SCAN relaxation, in the main cell, 16 runs: 35 to 264 s each on 8 vCPUs (AMD EPYC, Intel Xeon).", "HSE06 band edges, in the primitive cell (6 atoms): 9 s on 32 vCPUs (AMD EPYC).", "r²SCAN band edges, in the primitive cell, 2 runs (6 atoms): 8 s each on 32 vCPUs (AMD EPYC).", "HSE06 relaxation, in the main cell, 11 runs: 6 to 17 s each on one H100.", "r²SCAN relaxation, in the large cell, 2 runs: 4 to 6 s each on one H100.", "PBE0 relaxation, in the main cell, 3 runs: 5 to 8 s each on one H100.", "PBE0 band edges, in the primitive cell (6 atoms): 8 s on 32 vCPUs (AMD EPYC)."]}